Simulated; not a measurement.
{"formula": "BaTiO3", "space_group": "P4mm", "property": "the band gap in LAK, TASK, mTASK or HLE17, semilocal stand-ins for a hybrid", "method": {"name": "a meta-GGA made for gaps, starting from the crystal as relaxed in r²SCAN", "program": "VASP 6.6.1", "settings": {"functional": "TASK"}, "run_in": "TASK", "in_general": "Each meta-GGA is self-consistent on the ground state's structure and magnetic order, without spin–orbit coupling. In our tests against measured gaps, mean errors for s–p semiconductors and wide-gap insulators were: TASK +0.1 and −0.5 eV, mTASK +0.4 and +0.5, LAK −0.2 and −2.4, HLE17 −0.3 and −1.7, and r²SCAN −0.6 and −2.5. All were low for oxides with empty d shells, and TASK averaged −0.7 in oxides and fluorides. VASP gives the levels, and our own scripts find the band edges. Any check in GPAW calls Libxc through a wrapper of our own for LAK and HLE17, and makes some of its PAW files afresh."}, "values": {"band_gap_in_TASK_in_eV": 2.61, "excess_of_the_least_direct_gap_over_the_band_gap_in_TASK_in_eV": 0.48}, "structure": {"cell": {"a": 3.972, "c": 4.113}, "sites": [["Ba", "1a", 0, 0, 0], ["Ti", "1b", 0.5, 0.5, 0.4819], ["O", "1b", 0.5, 0.5, 0.0391], ["O", "2c", 0.5, 0, 0.5221]], "relaxed_in": "r²SCAN", "starting_structure": "a measured one from the Crystallography Open Database"}, "notes_on_the_results": {"notes": ["Band gap in TASK, by VASP, on the structure that r²SCAN gave: 2.61 eV, indirect, from A to Γ. The least direct gap is 3.09 eV, at Γ.", "Band gap in r²SCAN itself, by our DFT code in the ground state: 2.23 eV, indirect, from A to Γ."]}, "run_times": {"this_calculation": ["VASP, TASK ground state and band-edge search (5 atoms, 128 k-points): 47 s on 16 vCPUs (AMD EPYC)."]}}